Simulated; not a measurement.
{"formula": "LaAu2Bi", "space_group": "P6_3/mmc", "property": "orbital make-up of the electronic states", "method": {"name": "r²SCAN+rVV10, with Löwdin's projections of the states", "program": "our DFT code", "known_error": "In our tests on 61 crystals, our DFT code and VASP agreed within 0.05 eV on a centre and 1 point on a share nine times in ten, but another choice of orbitals often changes a share by 10 to 60% of itself, and typically moves a centre by 0.1 eV, or by 0.3 for an early metal's d and 0.7 for a metal's p."}, "notes": ["Our DFT code projects the states on free atoms' orbitals, made orthogonal by Löwdin's method, and our own script averages over energy, so counts and shares are approximate.", "A shell's centre is the mean energy of the middle 80% of its filled states, over all its element's atoms, and its marks are the means around their 10% and 90% points. Its count includes its share of the bonds, so a formally empty shell has one too.", "Energies are from the Fermi level, and states are counted down to −12 eV, or −17 for La 5d, Bi 6s and Bi 6p. A shell may have gaps between its marks, so its centre is a mean and needn't be a level. Weight in a distant band can pull a mark far out, and the centre too.", "Densities of states are of both spins, and are converged to about 5%, except beside narrow peaks and in dips. Those at the Fermi level are averaged over about 0.1 eV, so beside a steep edge they take in its tail.", "The rest of the states lies in shells that aren't named, such as most elements' outer s, or in no orbital, as between the atoms. Most metals' empty p shells aren't projected on, so their neighbours' counts and shares take in part of that weight.", "The d shell of La is wide enough to take in part of the neighbours' states, so its weight in the filled states and at the Fermi level can be too high.", "The f shell of La is empty in the free atom, so its count is mixed in from other states, and its weight in the filled states and at the Fermi level depends much on the projection.", "These states are calculated without spin–orbit coupling, which would split Au 5d and Bi 6p."], "structure": {"cell": {"a": 4.912, "c": 9.534}, "sites": [["La", "2c", "1/3", "2/3", 0.25], ["Au", "4f", "1/3", "2/3", 0.604], ["Bi", "2a", 0, 0, 0]], "relaxed_in": "r²SCAN+rVV10", "starting_structure": "a calculated one from the Open Quantum Materials Database"}, "values": {"filled_shells": {"La 5d": {"electrons_per_atom": 2.2, "centre_eV": -2.76, "lower_mark_eV": -6.8, "upper_mark_eV": -0.4}, "La 4f": {"electrons_per_atom": 0.2, "centre_eV": -2.41, "lower_mark_eV": -5.4, "upper_mark_eV": -0.3}, "Au 5d": {"electrons_per_atom": 9.6, "centre_eV": -4.63, "lower_mark_eV": -5.7, "upper_mark_eV": -3.3}, "Bi 6s": {"electrons_per_atom": 1.8, "centre_eV": -10.97, "lower_mark_eV": -11.6, "upper_mark_eV": -5.0}, "Bi 6p": {"electrons_per_atom": 3.6, "centre_eV": -2.86, "lower_mark_eV": -6.0, "upper_mark_eV": -0.7}}, "states_at_the_fermi_level_per_eV_per_atom": 0.24, "mean_states_per_eV_per_atom_in_ranges_from_the_fermi_level": {"−1.5 to 0 eV": 0.54, "−0.3 to 0 eV": 0.3, "0 to 0.3 eV": 0.19, "0 to 1.5 eV": 0.36}, "shares_at_the_fermi_level_percent": {"La 5d": 39, "Bi 6p": 24, "Au 5d": 9, "La 4f": 5, "Bi 6s": 3, "the rest": 20}, "states_at_the_fermi_level_per_eV_per_atom_of_its_element": {"La 5d": 0.38, "La 4f": 0.05, "Au 5d": 0.044, "Bi 6s": 0.029, "Bi 6p": 0.23}}, "ground_state": {"method": "r²SCAN+rVV10", "program": "our DFT code", "energy_above_hull_meV_per_atom": 13, "magnetic_order": "none"}, "notes_on_the_results": {"notes": ["Within 1.5 eV of the Fermi level the density of states, per eV and atom and averaged over about 0.1 eV, is highest (0.71) at −1.05 eV. Within 1.5 eV of the Fermi level it is lowest (0.18) at +0.15 eV."]}, "run_times": {"this_property": ["Our DFT code, r²SCAN+rVV10 single point with density of states (8 atoms, 256 k-points, 1,792-point k-mesh for the density of states): 16 s on 16 vCPUs (AMD EPYC)."]}}